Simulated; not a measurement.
{"formula": "C10H15CuN3O4", "space_group": "P-1", "property": "refractive index and optical absorption", "method": {"name": "r²SCAN+rVV10 by independent particles, moved to HSE06's gap, without excitons, local fields, phonons or spin–orbit coupling", "program": "dft", "known_error": "We have no test on magnets, and in our tests on 54 other crystals with direct gaps over 1.2 eV, it missed the refractive index measured below the gap by 3% on average."}, "notes": ["The onsets share the error of HSE06's gap. In our tests on nine magnetic oxides of copper, HSE06's gap was always wider than the measured one, by 1.4 eV on average.", "Coordinates of k are in the reciprocal axes of the conventional cell.", "The remaining notes are on the crystal's structure and ground state.", "r²SCAN binds monovalent Cu in oxides too weakly against divalent Cu and the metal, by about 0.1 eV for each Cu atom in our test against measurement. So it makes Cu₂O unstable against CuO and Cu, though the real one is stable.", "Without a U, the gap in r²SCAN+rVV10 of a compound with moments on an open d shell can be several times too narrow.", "r²SCAN+rVV10 can choose the wrong magnetic order, or give one to a crystal that really has none."], "caution": "Some of these results are doubtful; see the notes after them.", "structure": {"cell": {"a": 7.518, "b": 8.275, "c": 9.846, "alpha": 98.32, "beta": 94.02, "gamma": 101.9}, "sites": [["N", "2i", 0.112, 0.201, 0.109], ["N", "2i", 0.3108, 0.2312, 0.3051], ["N", "2i", 0.3961, 0.3729, 0.115], ["H", "2i", 0.0191, 0.1346, 0.1617], ["H", "2i", 0.0372, 0.5276, 0.2254], ["H", "2i", 0.0992, 0.3974, 0.0014], ["H", "2i", 0.0813, 0.2032, 0.8947], ["H", "2i", 0.0961, 0.4756, 0.388], ["H", "2i", 0.2242, 0.7158, 0.0959], ["H", "2i", 0.224, 0.9059, 0.0354], ["H", "2i", 0.2075, 0.7198, 0.9162], ["H", "2i", 0.2658, 0.5941, 0.2997], ["H", "2i", 0.2703, 0.516, 0.6206], ["H", "2i", 0.3537, 0.4666, 0.8633], ["H", "2i", 0.4108, 0.9519, 0.8456], ["H", "2i", 0.4154, 0.1682, 0.8748], ["H", "2i", 0.4476, 0.9109, 0.2478], ["H", "2i", 0.498, 0.2739, 0.475], ["Cu", "2i", 0.11, 0.0825, 0.4264], ["C", "2i", 0.0402, 0.2631, -0.0094], ["C", "2i", 0.08, 0.7324, 0.389], ["C", "2i", 0.1241, 0.5719, 0.3231], ["C", "2i", 0.1663, 0.7714, 0.0146], ["C", "2i", 0.2774, 0.2698, 0.1774], ["C", "2i", 0.267, 0.0389, 0.6855], ["C", "2i", 0.3987, 0.58, 0.6796], ["C", "2i", 0.4225, 0.0624, 0.7958], ["C", "2i", 0.473, 0.3064, 0.3735], ["C", "2i", 0.4455, 0.552, 0.8118], ["O", "2i", 0.0349, 0.2781, 0.5229], ["O", "2i", 0.111, 0.9591, 0.7072], ["O", "2i", 0.1581, 0.8655, 0.35], ["O", "2i", 0.3002, 0.1026, 0.5789]], "relaxed_in": "r²SCAN+rVV10", "starting_structure": "a measured one from the Crystallography Open Database"}, "values": {"refractive_index_at_long_wavelengths": 1.65, "electronic_permittivity": 2.74, "refractive_index_at_589_nm": 1.68, "refractive_index_at_589_nm_by_polarisation": {"at 33° from b": 1.56, "at 17° from c": 1.72, "at 35° from a": 1.76}, "birefringence_at_long_wavelengths": 0.185, "birefringence_at_589_nm": 0.196, "abbe_number": 32, "onset_of_direct_absorption_at_1_per_μm_eV": 3.69, "onset_above_band_gap_eV": 0.35, "onset_of_direct_absorption_at_10_per_μm_eV": 4.37, "direct_absorption_at_589_nm_per_μm": 0, "efficiency_of_an_ideal_solar_cell_0.5_μm_thick_by_direct_absorption_percent": 0.5}, "ground_state": {"method": "r²SCAN+rVV10", "program": "dft", "energy_above_hull_meV_per_atom": 162, "magnetic_order": "antiferromagnetic"}, "notes_on_the_results": {"notes": ["Every transition is moved up by 1.79 eV, which makes the least direct gap 3.36 eV, as in HSE06. The band gap in HSE06 is 3.34 eV, and without phonons nothing is absorbed between the two.", "The transition across r²SCAN+rVV10's least direct gap, at the zone-boundary point k = (0.5, 0, 0), is forbidden or nearly so: its Kane energy 2|p|²/m is under 0.01 eV. The first transition at that point whose mean Kane energy is 1 eV or more lies 2.97 eV higher.", "Direct absorption that is under 1 per μm, but can still matter in a thick piece, begins at the least direct gap of 3.36 eV.", "Some polarisation reaches 1 per μm at 3.65 eV, and each has done so by 4.40 eV. But they don't all reach it at once until 5.01 eV.", "Up to 10 eV, the mean ε₂, smoothed by 0.1 eV, has 6 peaks, of which the lowest in energy and the most prominent are 0.18 at 3.7 eV, 2.7 at 6.4 eV, 2.1 at 7.9 eV and 2.9 at 8.8 eV.", "The shift exceeds the gap that it corrects, so the strength of the absorption near the edge is uncertain. Where that absorption is strong, the index is uncertain too, even at long wavelengths. In a magnet one shift for all transitions is crude, and those within an ion's own shell, which colour many such crystals, are missing. Local fields, which are strong in a molecule or a molecular ion, would lower the index most along its bonds, and can halve the birefringence, though they hardly changed a carbonate's.", "The remaining notes are on the crystal's structure and ground state.", "Its volume ends 10% smaller than in the measured structure from which it began. The calculation leaves out thermal and zero-point expansion."]}, "run_times": {"this_property": ["HSE06 single point with band energies (66 atoms, 12 k-points, bands at 8 k-points, spin-polarised): 3.0 min on 16 vCPUs (Intel Xeon).", "r²SCAN+rVV10 single point with independent-particle optics (66 atoms, 75 k-points, 263 bands, k·p interpolation between the k-points, spin-polarised): 4.2 min on 16 vCPUs (AMD EPYC).", "r²SCAN+rVV10 single point with independent-particle optics (66 atoms, 75 k-points, 1 k-point for the optics, 84 empty bands, spin-polarised): 3.3 min on 16 vCPUs (AMD EPYC).", "Together these used 2.8 vCPU-hours."]}}